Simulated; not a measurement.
{"reaction": "W(NMe2)5 → W(NMe2)4 + NMe2", "what": "Loss of NMe2 from pentakis(dimethylamido)tungsten as a radical, in the gas", "ligands": {"NMe2": "dimethylamido"}, "about": "Each species is calculated as one uncharged molecule in vacuum, in its lowest form found, whatever its form in a real solid, liquid or vapour. Molecules are chosen to fill series, and some have never been made.", "series": ["Loss of NMe2 from M(NMe2)5 as a radical, in the gas", "Loss of X from WX5 as a radical, in the gas"], "method": {"program": "The DFT code, in Gaussian basis sets, with all electrons and scalar relativity (X2C).", "structures": "Shapes, conformers and spins were searched with the learned potential OrbMol-v2. The lowest few of each spin were then relaxed in PBE0-D3(BJ), which also gave the harmonic vibrations. That used x2c-TZVPPall on C and H, and the energies' basis on other atoms.", "energies": "Single points on those structures, each with a search for lower electronic states, in x2c-TZVPPall (quadruple zeta from K on) with added diffuse functions, and with no counterpoise correction. Open shells are unrestricted, and so is a singlet where that lowers it. Each species has the spin that is lowest in ωB97M-V, which is the main method. ωB97M(2) is a double hybrid. Its second-order term can fail badly for a partly filled d shell, above all in the first row.", "thermal_terms": "An ideal gas at 1 bar, of rigid rotors with PBE0-D3(BJ)'s unscaled harmonic vibrations. The entropy of modes under about 100 cm⁻¹ is damped by Grimme's formula. Only one conformer counts, so entropies and free energies of floppy molecules are rough. All the methods share these terms, and the spin–orbit shift.", "charges_and_bond_orders": "Intrinsic charges and spin populations come from the DFT code's own form of intrinsic atomic orbitals, and bond orders are Wiberg–Mayer indices in similar orbitals.", "spin_orbit_coupling": "Its shift is that of self-consistent two-component PBE0, in a triple-zeta basis with spin–orbit core potentials on heavy atoms. A light degenerate radical has its first-order lowering instead, and a free F, Cl or Br atom has its hydride's shift plus that lowering (an atom's from the DFT code's built-in PBE atom)."}, "check_against_measurements": "This reaction counts as unchecked, as the check had too few cases like it. On 30 measured transition metals' bond enthalpies (nearly all to F, Cl or methyl, and none of them to Zr or Hf), ωB97M-V is off by a mean of 18 kJ/mol (4.8%), and passes the marks that were set beforehand.", "check_of_the_search": "Of 139 random reactions that were searched again, with 2.5 times the effort and other random starts, 0 of 263 species and 2 of 32 saddles came out over 4 kJ/mol lower. The largest fall in a barrier was 41 kJ/mol (13%). The reaction enthalpies moved by a mean of 0.1 kJ/mol (0.04%). That leaves out 1 whose repeat hadn't ended.", "products_less_reactants": {"enthalpy_at_298_K_kJ_per_mol": {"ωB97M-V": 191.5, "PBE0-D3(BJ)": 187.2, "r²SCAN-D4": 198.1, "ωB97M(2)": 206.2}, "agreement": "The 4 values agree on its sign. They span 19 kJ/mol, or 10% of ωB97M-V's.", "its_parts_kJ_per_mol": {"ωB97M-V electronic energy": 207.6, "spin–orbit shift": -0.7, "PBE0-D3(BJ) zero-point energy": -21.0, "heating to 298 K": 5.7}, "PBE0-D3(BJ)_entropy_at_298_K_J_per_mol_K": 207, "ωB97M-V_Gibbs_energy_at_1_bar_kJ_per_mol": {"298 K": 130, "500 K": 90, "700 K": 51}, "D3(BJ)_dispersion's_part_of_PBE0's_value_kJ_per_mol": 35.8}, "the_broken_bond_in_PBE0-D3(BJ)": {"ligand": "NMe2", "distances_Å": {"W–N": 2.019}, "bond_order": 0.85, "relaxed_force_constant_N_per_m": 234, "ligand's_intrinsic_charge_e": -0.32, "ligand's_Bader_charge_e": -0.5, "electronic_energy_to_part_the_unrelaxed_fragments_kJ_per_mol": 353, "their_relaxation_afterwards_kJ_per_mol": {"the rest": -148, "the ligand": -2}}, "ceilings_on_the_rate": {"method": "A rough ceiling, as no path was searched: the equilibrium constant, times the rate at which the two products would rejoin if every collision of hard spheres 5 Å across did so, and at most kT/h. A barrier to rejoining, a change of spin or the need to line up makes the real rate lower, perhaps by powers of ten. It's the forward rate alone, in the high-pressure limit, so a small molecule at a reactor's pressure can be far slower, and a surface far faster. The rates aren't checked against measurements, and an error of 10 kJ/mol changes one 8-fold at 300 °C. The methods share their entropies, whose error can be tenfold too, and isn't in the spread.", "200 °C": {"log10_of_the_rate_per_s": {"ωB97M-V": -0.7, "PBE0-D3(BJ)": -0.2, "r²SCAN-D4": -1.4, "ωB97M(2)": -2.3}, "spread_across_methods_in_powers_of_ten": 2.1, "in_ωB97M-V": {"set_by": "the products' parting", "ΔH_kJ_per_mol": 191, "log10_of_the_prefactor_of_exp(−ΔH/RT)_per_s": 20.3}}, "300 °C": {"log10_of_the_rate_per_s": {"ωB97M-V": 2.9, "PBE0-D3(BJ)": 3.2, "r²SCAN-D4": 2.3, "ωB97M(2)": 1.5}, "spread_across_methods_in_powers_of_ten": 1.7, "in_ωB97M-V": {"set_by": "the products' parting", "ΔH_kJ_per_mol": 190, "log10_of_the_prefactor_of_exp(−ΔH/RT)_per_s": 20.1}}, "400 °C": {"log10_of_the_rate_per_s": {"ωB97M-V": 5.3, "PBE0-D3(BJ)": 5.7, "r²SCAN-D4": 4.8, "ωB97M(2)": 4.2}, "spread_across_methods_in_powers_of_ten": 1.5, "in_ωB97M-V": {"set_by": "the products' parting", "ΔH_kJ_per_mol": 189, "log10_of_the_prefactor_of_exp(−ΔH/RT)_per_s": 20.0}}}, "species": [{"species": "W(NMe2)5", "name": "pentakis(dimethylamido)tungsten", "formula": "C10H30N5W", "spin": "doublet", "⟨S²⟩_in_ωB97M-V": 0.754, "starts_relaxed": {"by the learned potential": 40, "by DFT, until clearly higher": 1}, "in_PBE0-D3(BJ)": {"bonds_to_the_centre": [{"ligand": "NMe2", "count": 2, "distances_Å": {"W–N": 1.998}, "bond_order": 0.89, "relaxed_force_constant_N_per_m": 286, "ligand's_intrinsic_charge_e": -0.31}, {"ligand": "NMe2", "count": 1, "distances_Å": {"W–N": 1.958}, "bond_order": 0.99, "relaxed_force_constant_N_per_m": 321, "ligand's_intrinsic_charge_e": -0.25}, {"ligand": "NMe2", "count": 2, "distances_Å": {"W–N": 2.019}, "bond_order": 0.85, "relaxed_force_constant_N_per_m": 234, "ligand's_intrinsic_charge_e": -0.32}], "angles_degrees": {"N–W–N": [89, 93, 111, 138, 173]}, "centre's_charge_e": {"intrinsic": 1.49, "Bader": 2.45}, "centre's_intrinsic_spin_population": 0.89, "dipole_moment_D": 0.3, "highest_filled_level_eV": -4.02, "orbital_gap_eV": 2.96, "zero_point_energy_kJ_per_mol": 1080.8, "entropy_at_298_K_J_per_mol_K": 664, "strongest_harmonic_infrared_bands_[cm⁻¹,km/mol]": [[973, 364], [996, 274], [2963, 588], [2980, 568], [2997, 277]], "atoms_Å": "W 0.000 0.000 0.000; C 2.994 -0.461 -0.657; N 1.922 -0.450 0.312; C 2.461 -0.896 1.580; H 2.653 -0.143 -1.634; H 3.423 -1.469 -0.752; H 3.811 0.204 -0.345; H 3.234 -0.214 1.961; H 2.938 -1.877 1.453; H 1.683 -0.992 2.332; C -2.157 -1.977 -0.753; N -1.134 -1.585 0.188; C -1.061 -2.520 1.285; H -1.998 -2.995 -1.134; H -2.191 -1.296 -1.601; H -3.143 -1.963 -0.269; H -2.027 -2.628 1.800; H -0.778 -3.515 0.917; H -0.317 -2.209 2.016; C 0.271 -1.560 -2.670; N 0.298 -0.297 -1.975; C 0.770 0.732 -2.871; H -0.453 -1.561 -3.500; H 1.254 -1.781 -3.111; H 0.024 -2.374 -1.993; H 0.859 1.690 -2.357; H 0.087 0.867 -3.723; H 1.750 0.484 -3.304; C -1.256 0.183 2.833; N -0.157 0.494 1.952; C 0.752 1.394 2.620; H -0.927 -0.368 3.728; H -1.737 1.105 3.192; H -2.014 -0.406 2.322; H 0.245 2.303 2.975; H 1.198 0.928 3.511; H 1.564 1.695 1.957; C -1.825 1.785 -1.685; N -1.088 1.614 -0.449; C -1.346 2.765 0.385; H -1.481 2.663 -2.250; H -1.742 0.910 -2.323; H -2.888 1.947 -1.462; H -1.027 3.691 -0.115; H -2.422 2.869 0.586; H -0.828 2.696 1.333"}}, {"species": "W(NMe2)4", "name": "tetrakis(dimethylamido)tungsten", "formula": "C8H24N4W", "spin": "singlet", "spins_tried": ["singlet", "triplet"], "starts_relaxed": {"by the learned potential": 66, "by DFT, until clearly higher": 3}, "in_PBE0-D3(BJ)": {"bonds_to_the_centre": [{"ligand": "NMe2", "count": 4, "distances_Å": {"W–N": 1.939}, "bond_order": 1.02, "relaxed_force_constant_N_per_m": 374, "ligand's_intrinsic_charge_e": -0.28}], "angles_degrees": {"N–W–N": [109, 110]}, "centre's_charge_e": {"intrinsic": 1.14, "Bader": 2.06}, "dipole_moment_D": 0.0, "highest_filled_level_eV": -3.39, "orbital_gap_eV": 3.09, "zero_point_energy_kJ_per_mol": 857.1, "entropy_at_298_K_J_per_mol_K": 592, "strongest_harmonic_infrared_bands_[cm⁻¹,km/mol]": [[971, 200], [982, 133], [2975, 969], [3015, 340], [3112, 170]], "atoms_Å": "W 0.000 0.000 0.000; C -0.319 -0.619 2.914; N 0.193 0.289 1.908; C 1.128 1.233 2.486; H -0.877 -0.074 3.689; H 0.486 -1.169 3.421; H -0.996 -1.344 2.461; H 0.636 1.862 3.241; H 1.530 1.889 1.713; H 1.969 0.728 2.982; C 1.295 -2.660 -0.469; N 1.386 -1.220 -0.593; C 2.742 -0.809 -0.896; H 0.277 -2.955 -0.211; H 1.561 -3.155 -1.413; H 1.973 -3.051 0.304; H 3.073 -1.220 -1.859; H 3.457 -1.153 -0.134; H 2.803 0.279 -0.956; C -0.385 2.939 -0.427; N 0.160 1.694 -0.930; C 0.532 1.817 -2.325; H -0.691 2.825 0.614; H 0.363 3.742 -0.473; H -1.256 3.273 -1.008; H 0.910 0.865 -2.701; H -0.316 2.124 -2.953; H 1.322 2.569 -2.457; C -2.957 -0.386 0.306; N -1.741 -0.764 -0.384; C -2.038 -1.509 -1.590; H -2.721 0.202 1.195; H -3.626 0.208 -0.333; H -3.519 -1.274 0.628; H -2.684 -0.943 -2.276; H -2.558 -2.448 -1.355; H -1.116 -1.760 -2.117"}}, {"species": "NMe2", "name": "dimethylaminyl radical", "formula": "C2H6N", "smiles": "C[N]C", "spin": "doublet", "⟨S²⟩_in_ωB97M-V": 0.754}], "run_times": ["search over shapes, conformers and spins, with the learned potential OrbMol-v2, 3 runs (9 to 46 atoms): 11 to 1,099 s each on 4 vCPUs (AMD EPYC).", "PBE0-D3(BJ) relaxations and vibrations, in the DFT code, 2 runs (37 to 46 atoms): 1,299 to 10,551 s each on 16 vCPUs (AMD EPYC, Intel Xeon).", "single points in four functionals, with PBE0's charges and bond orders, in the DFT code, 2 runs (37 to 46 atoms): 884 to 977 s each on 16 vCPUs (AMD EPYC).", "PBE0-D3(BJ) relaxations and vibrations, in the DFT code (9 atoms): 16 s on 4 vCPUs (AMD EPYC).", "single points in four functionals, with PBE0's charges and bond orders, in the DFT code (9 atoms): 31 s on 4 vCPUs (AMD EPYC).", "PBE0 single points without and with spin–orbit coupling, in the DFT code, 2 runs (37 to 46 atoms): 65 to 374 s each on 16 vCPUs (AMD EPYC).", "PBE0 single points without and with spin–orbit coupling, in the DFT code (9 atoms): 23 s on 4 vCPUs (AMD EPYC).", "PBE0-D3(BJ) single points of the two unrelaxed fragments, in the DFT code (37 atoms): 83 s on 16 vCPUs (AMD EPYC)."]}